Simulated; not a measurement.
{"series": "Ions by the loss of L from IrL2 (L neutral), in the gas", "what_changes": "the ligand L", "about": "These values are gathered from the members' own records, and the series may have further members that aren't given here. A pair of members is compared in the methods that have both. The methods disagree on it if two put it in opposite orders, each by more than any stated margin, and it's otherwise too close to tell if one is within that margin. Signs are counted likewise. A percentage is null where the mean size is within the margin. Agreement between methods doesn't show that they're right.", "quantities": [{"quantity": "the threshold at 0 K of dissociative ionisation, in eV", "methods_and_checks": ["A threshold is the least energy that an electron has to bring for the parts at rest, with no barrier or resonance calculated, and a negative one means that the step gives out energy. Single points in PySCF, in a triple-zeta basis with diffuse functions (quadruple zeta for CCSD(T)), on ωB97X-D3(BJ) structures, with a shared spin–orbit shift and, unless the value is vertical, zero-point energy. A member may never have been made. Each ion has the lowest form that any start reached. Other isomers weren't searched for, and may lie lower. The check that follows covers only the members that are marked as within it. On 16 measured thresholds of dissociative ionisation (of halomethanes, three hydrides and three carbonyls), ωB97M-V is off by a mean of 0.25 eV (2.1%), which passes the limit of 3% that was set beforehand, as do its trends."], "members": [{"member": "e⁻ + Ir(C2H4)2 → Ir(C2H4)⁺ + C2H4 + 2 e⁻ (L = C2H4, ethylene)", "ωB97M-V": 9.68, "PBE0-D3(BJ)": 9.84, "r²SCAN-D4": 10.02, "B2GP-PLYP-D3(BJ)": 9.95, "CCSD(T)": 9.83}, {"member": "e⁻ + Ir(CO)2 → Ir(CO)⁺ + CO + 2 e⁻ (L = CO, carbonyl)", "ωB97M-V": 10.38, "PBE0-D3(BJ)": 10.75, "r²SCAN-D4": 10.99, "B2GP-PLYP-D3(BJ)": 10.85, "CCSD(T)": 10.6}, {"member": "e⁻ + Ir(PF3)2 → Ir(PF3)⁺ + PF3 + 2 e⁻ (L = PF3, trifluorophosphine)", "note": "ωB97M-V lies 0.33 eV outside the other functionals' range for this value, so the main value is unsure. In smaller compounds of transition metals where it did so, CCSD(T) usually lay towards the others. The spin–orbit shift, which is only rough for a transition metal's ions, is 0.32 eV for this value.", "ωB97M-V": 9.54, "PBE0-D3(BJ)": 9.87, "r²SCAN-D4": 10.08, "B2GP-PLYP-D3(BJ)": 10.08}], "agreement": {"margin": 0.05, "all methods": {"on_each_member's_sign": {"agree": 3, "disagree": 0}, "on_each_pair's_order": {"agree": 2, "disagree": 1}}, "PBE0-D3(BJ) against ωB97M-V": {"on_each_member's_sign": {"agree": 3, "disagree": 0}, "on_each_pair's_order": {"agree": 2, "disagree": 0, "too_close_to_tell": 1}, "mean_difference": 0.287, "mean_absolute_difference_as_percent_of_the_mean_size": 2.9, "mean_absolute_difference_in_changes_between_members_as_percent_of_their_mean_size": 25.0}, "r²SCAN-D4 against ωB97M-V": {"on_each_member's_sign": {"agree": 3, "disagree": 0}, "on_each_pair's_order": {"agree": 2, "disagree": 1}, "mean_difference": 0.497, "mean_absolute_difference_as_percent_of_the_mean_size": 5.0, "mean_absolute_difference_in_changes_between_members_as_percent_of_their_mean_size": 32.1}, "B2GP-PLYP-D3(BJ) against ωB97M-V": {"on_each_member's_sign": {"agree": 3, "disagree": 0}, "on_each_pair's_order": {"agree": 2, "disagree": 1}, "mean_difference": 0.427, "mean_absolute_difference_as_percent_of_the_mean_size": 4.3, "mean_absolute_difference_in_changes_between_members_as_percent_of_their_mean_size": 32.1}, "CCSD(T) against ωB97M-V": {"on_each_member's_sign": {"agree": 2, "disagree": 0}, "on_each_pair's_order": {"agree": 1, "disagree": 0}, "mean_difference": 0.185, "mean_absolute_difference_as_percent_of_the_mean_size": 1.8, "mean_absolute_difference_in_changes_between_members_as_percent_of_their_mean_size": 10.0}}}, {"quantity": "the threshold at 0 K of dissociative attachment, with the electron on what remains, in eV", "methods_and_checks": ["A threshold is the least energy that an electron has to bring for the parts at rest, with no barrier or resonance calculated, and a negative one means that the step gives out energy. Single points in PySCF, in a triple-zeta basis with diffuse functions (quadruple zeta for CCSD(T)), on ωB97X-D3(BJ) structures, with a shared spin–orbit shift and, unless the value is vertical, zero-point energy. A member may never have been made. Each ion has the lowest form that any start reached. Other isomers weren't searched for, and may lie lower. Thresholds of attachment aren't checked against measurements."], "members": [{"member": "e⁻ + Ir(C2H4)2 → Ir(C2H4)⁻ + C2H4 (L = C2H4, ethylene)", "note": "ωB97M-V is 0.45 eV from CCSD(T) for this value, so the main value is unsure. The triplet of Ir(C2H4)⁻ lies too close to its singlet to be sure of its spin. Its own record has more doubts.", "ωB97M-V": 1.75, "PBE0-D3(BJ)": 1.72, "r²SCAN-D4": 1.7, "B2GP-PLYP-D3(BJ)": 1.85, "CCSD(T)": 1.3}, {"member": "e⁻ + Ir(CO)2 → Ir(CO)⁻ + CO (L = CO, carbonyl)", "note": "ωB97M-V is 0.59 eV from CCSD(T) for this value, so the main value is unsure. The spin–orbit shift, which is only rough for a transition metal's ions, is 0.36 eV for this value.", "ωB97M-V": 1.07, "PBE0-D3(BJ)": 1.0, "r²SCAN-D4": 0.98, "B2GP-PLYP-D3(BJ)": 0.61, "CCSD(T)": 0.48}, {"member": "e⁻ + Ir(PF3)2 → Ir(PF3)⁻ + PF3 (L = PF3, trifluorophosphine)", "note": "The triplet of Ir(PF3)⁻ lies too close to its singlet to be sure of its spin.", "ωB97M-V": 0.41, "PBE0-D3(BJ)": 0.5, "r²SCAN-D4": 0.54, "B2GP-PLYP-D3(BJ)": 0.2}], "agreement": {"margin": 0.05, "all methods": {"on_each_member's_sign": {"agree": 3, "disagree": 0}, "on_each_pair's_order": {"agree": 3, "disagree": 0}}, "PBE0-D3(BJ) against ωB97M-V": {"on_each_member's_sign": {"agree": 3, "disagree": 0}, "on_each_pair's_order": {"agree": 3, "disagree": 0}, "mean_difference": -0.00333, "mean_absolute_difference_as_percent_of_the_mean_size": 5.9, "mean_absolute_difference_in_changes_between_members_as_percent_of_their_mean_size": 11.9}, "r²SCAN-D4 against ωB97M-V": {"on_each_member's_sign": {"agree": 3, "disagree": 0}, "on_each_pair's_order": {"agree": 3, "disagree": 0}, "mean_difference": -0.00333, "mean_absolute_difference_as_percent_of_the_mean_size": 8.4, "mean_absolute_difference_in_changes_between_members_as_percent_of_their_mean_size": 16.4}, "B2GP-PLYP-D3(BJ) against ωB97M-V": {"on_each_member's_sign": {"agree": 3, "disagree": 0}, "on_each_pair's_order": {"agree": 3, "disagree": 0}, "mean_difference": -0.19, "mean_absolute_difference_as_percent_of_the_mean_size": 23.8, "mean_absolute_difference_in_changes_between_members_as_percent_of_their_mean_size": 41.8}, "CCSD(T) against ωB97M-V": {"on_each_member's_sign": {"agree": 2, "disagree": 0}, "on_each_pair's_order": {"agree": 1, "disagree": 0}, "mean_difference": -0.52, "mean_absolute_difference_as_percent_of_the_mean_size": 36.9, "mean_absolute_difference_in_changes_between_members_as_percent_of_their_mean_size": 20.6}}}]}